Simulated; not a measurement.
{"formula": "Rb6Br2Cl3F", "space_group": "C2/m", "property": "electric field gradients and quadrupole couplings", "method": {"name": "r²SCAN+rVV10", "program": "dft", "known_error": "In our tests on 74 crystals, 83 quadrupole couplings of various elements lay typically 10% from the measured ones, and within 25% four times in five, though small ones can be far off."}, "notes": ["The gradients are for atoms at rest. Vzz is the tensor's principal value of largest size. A coupling is the size of eQVzz/h, for the isotope's tabulated quadrupole moment Q (Stone, IAEA, INDC(NDS)-0833, 2021). A site's number counts its element's sites in the structure's order.", "The remaining notes are on the crystal's structure and ground state.", "The gap of a halide in r²SCAN+rVV10 is typically 25 to 35% too narrow, by our tests."], "caution": "Some of these results are doubtful; see the notes after them.", "structure": {"cell": {"a": 20.017, "b": 4.598, "c": 9.263, "beta": 103.3}, "sites": [["Rb", "4i", 0.1532, 0, 0.5687], ["Rb", "4i", 0.1641, 0, 0.0943], ["Rb", "4i", 0.4953, 0, 0.7212], ["Br", "4i", 0.3358, 0, 0.1683], ["Cl", "2a", 0, 0, 0], ["Cl", "4i", 0.3291, 0, 0.6593], ["F", "2c", 0, 0, 0.5]], "relaxed_in": "r²SCAN+rVV10", "starting_structure": "a calculated one from the Alexandria database"}, "values": {"sites": {"Rb1": {"Vzz_1e21_V_per_m2": 1.86, "asymmetry": 0.26, "isotope": "87Rb", "quadrupole_coupling_size_MHz": 6.0, "highest_NQR_line_MHz": 3.03}, "Rb2": {"Vzz_1e21_V_per_m2": -0.9, "asymmetry": 0.36, "isotope": "87Rb", "quadrupole_coupling_size_MHz": 2.9, "highest_NQR_line_MHz": 1.48}, "Rb3": {"Vzz_1e21_V_per_m2": -2.26, "asymmetry": 0.22, "isotope": "87Rb", "quadrupole_coupling_size_MHz": 7.29, "highest_NQR_line_MHz": 3.67}, "Br": {"Vzz_1e21_V_per_m2": 1.19, "asymmetry": 0.04, "isotope": "79Br", "quadrupole_coupling_size_MHz": 8.88, "highest_NQR_line_MHz": 4.44}, "Cl1": {"Vzz_1e21_V_per_m2": 1.43, "asymmetry": 0.92, "Vzz_axis": "at 77° to its shortest bond (to Rb)", "isotope": "35Cl", "quadrupole_coupling_size_MHz": 2.83, "highest_NQR_line_MHz": 1.6}, "Cl2": {"Vzz_1e21_V_per_m2": 0.73, "asymmetry": 0.37, "Vzz_axis": "along a", "isotope": "35Cl", "quadrupole_coupling_size_MHz": 1.44, "highest_NQR_line_MHz": 0.736}, "F": {"Vzz_1e21_V_per_m2": -0.55, "asymmetry": 0.94}}}, "ground_state": {"method": "r²SCAN+rVV10", "program": "dft", "energy_above_hull_meV_per_atom": 48, "magnetic_order": "none"}, "notes_on_the_results": {"notes": ["By Löwdin's projections, Cl1's p orbital along the axis of Vzz holds 1.93 electrons, and the two across it 1.94 each on average; Cl2's p orbital along the axis of Vzz holds 1.94 electrons, and the two across it 1.94 each on average. These counts move charge from anions to cations, so they compare only between sites with like neighbours, and to about 0.03 electron. In our tests an imbalance of under 0.2 electron followed the gradient poorly.", "Where the asymmetry is near 1, Vzz's sign and axis say little."]}, "run_times": {"this_property": ["r²SCAN+rVV10 single point with electric field gradients (12 atoms, 96 k-points): 13 s on 16 vCPUs (Intel Xeon).", "r²SCAN+rVV10 single point (12 atoms, 96 k-points): 13 s on 16 vCPUs (Intel Xeon).", "Together these used 6.9 vCPU-minutes."]}}